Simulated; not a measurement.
{"property": "segregation of a dopant, solute or vacancy to a planar fault", "host": "Au", "host_structure": "fcc", "fault": "coherent twin boundary on (1 1 1)", "guest": "Ca on a site of Au", "series": ["Guests on sites of Au at the coherent twin boundary on (1 1 1) in fcc Au"], "definition": "A segregation energy is that of the cell with the guest at a site, less that with it at the reference, 7.2 Å from the fault's middle. A negative one means that the fault binds the guest.", "method": "r²SCAN in VASP 6.6.1, with plane waves and PAW, in a fixed periodic cell of 168 sites, in which the faults lie 17 Å apart and the guest 10.1 Å from its images. The learned potential PET-MAD, which knows no charge, relaxed 12 starts, with the guest or its neighbours pushed off each site. r²SCAN relaxed every atom, from each ideal site, with no shake to break a start's symmetry. It took the PAW files Au and Ca_sv, and our own optimiser moved the atoms. Any Bader charges are critic2's, on VASP's grid, and any moments are within the PAW spheres. The plane waves had a cutoff of 350 eV, with Gaussian smearing of 0.2 eV, and energies are taken to zero width. It was relaxed on 4×4×1 k-points, and its energy is on 6×6×2. Each final structure was run with and without spin, on the coarser mesh, and the lower state kept. PBEsol and RPBE repeated the main sites as single points on r²SCAN's structures, at 350 and 350 eV. The structures were scaled by 0.989 for PBEsol and 1.017 for RPBE, which brings the pure host to that functional's own volume. There is no spin–orbit coupling, and no vibration or temperature. Neighbours are listed out to 3.56 Å, or to 1.22 times the nearest one's distance if that is more. The clean fault's and the perfect crystal's values are from smaller cells, with their own meshes and cutoffs.", "known_errors": "No segregation energy has been checked directly. The changes that they imply in an intrinsic fault's energy missed their check against four measured alloys of Cu and Ag, with 5 to 10% of solute: all fell, as measured, but the median error was 75% (8 mJ/m²), and the three of Cu fell too far. Wider or longer cells, or denser k-meshes, moved the energies of ten substitutional solutes in nonmagnetic elemental metals by 0.005 eV (5%) on average, and at most by 0.02. Larger cells weren't tried in compounds. A search with three times the starts and no symmetry changed one of 13 cases drawn at random, none of them an interstitial, by over 0.01 eV. That was Ni in TiN, by 0.06, which can leave its site in several directions. A metal's expansion is an estimate, corrected by the finer mesh's stress and a guessed stiffness, and can differ by 0.05 Å from its relaxed structure's. Any checks and tests that are quoted were made in another program, our DFT code, on like cells. On six nonmagnetic solutes in metals, the two programs' segregation energies differed on average by 0.005 eV (6%) in r²SCAN, and 0.006 (9%) in PBEsol and RPBE.", "segregation_energy_on_the_site_nearest_the_fault's_middle_eV": {"r2SCAN": -0.022, "PBEsol": -0.01, "RPBE": -0.026}, "agreement": "A method is within 0.01 of zero, so the sign is unsure. They span 0.016, or 83% of their mean size.", "lowest_site_near_the_fault": {"height_ang": -2.39, "segregation_energy_eV": {"r2SCAN": -0.024, "PBEsol": -0.019, "RPBE": -0.023}}, "sites": [{"height_ang": 0.0, "segregation_energy_eV": {"r2SCAN": -0.022, "PBEsol": -0.01, "RPBE": -0.026}, "r2SCAN": {"without_the_guest": {"stacking": "hexagonal", "neighbours_ang": "6 Au at 2.918, 6 Au at 2.928"}, "neighbours_ang": "6 Au at 2.960, 6 Au at 2.986", "move_off_the_site_ang": 0.0, "bader_charge_e": 1.4, "segregation_on_the_coarser_mesh_eV": -0.031}}, {"height_ang": -2.39, "segregation_energy_eV": {"r2SCAN": -0.024, "PBEsol": -0.019, "RPBE": -0.023}, "r2SCAN": {"without_the_guest": {"stacking": "cubic", "neighbours_ang": "9 Au at 2.918, 3 Au at 2.928"}, "neighbours_ang": "6 Au at 2.951, 3 Au at 2.979, 3 Au at 2.986", "move_off_the_site_ang": 0.02, "bader_charge_e": 1.4, "segregation_on_the_coarser_mesh_eV": -0.027}}, {"height_ang": -4.78, "segregation_energy_eV": {"r2SCAN": -0.005}, "r2SCAN": {"without_the_guest": {"stacking": "cubic", "neighbours_ang": "12 Au at 2.918"}, "neighbours_ang": "6 Au at 2.953, 6 Au at 2.975", "move_off_the_site_ang": 0.0, "bader_charge_e": 1.4, "segregation_on_the_coarser_mesh_eV": -0.008}}, {"height_ang": -7.16, "role": "the reference", "stands_at_eV": 0.0, "r2SCAN": {"without_the_guest": {"stacking": "cubic", "neighbours_ang": "12 Au at 2.918"}, "neighbours_ang": "6 Au at 2.952, 6 Au at 2.974", "move_off_the_site_ang": 0.0, "bader_charge_e": 1.4}}], "change_in_the_fault's_energy_for_each_percent_of_those_sites_mJ_per_m2": {"about": "It's an estimate for dilute guests spread at random, with no segregation. One part sums the energies on the 3 atomic planes of Au nearest the fault, and is uncertain by about 0.3, from the reference alone. The other is from the clean fault's energies in our DFT code under biaxial strains of ±2%, as each per cent changes the lattice by +0.139%, taken as alike along all axes.", "r2SCAN": -0.4, "its_parts": {"from_the_sites": -1.5, "from_the_lattice": 1.1}}, "relaxation_volume_at_the_reference_from_the_cell's_pressure_r2SCAN_ang3": 7.3, "clean_fault_r2SCAN": {"energy_mJ_per_m2": 14.7, "expansion_along_the_normal_ang": 0.02, "volume_for_each_site_ang3": 17.6}, "perfect_crystal_r2SCAN": {"space_group": "Fm-3m (225)", "unstrained_cell_to_which_the_indices_refer": {"a_ang": 4.127, "b_ang": 4.127, "c_ang": 4.127, "alpha": 90.0, "beta": 90.0, "gamma": 90.0}, "bulk_modulus_at_fixed_shape_and_sites_GPa": 155}, "structures_r2SCAN": {"about": "The atoms are those nearest the guest, in Å from it, with z along the fault's normal.", "cell_ang": [[8.754, -5.054, 0.0], [0.0, 10.108, 0.0], [0.0, 0.0, 33.417]], "at_a_height_of_0.0_ang": ["Ca 0.000 0.000 0.000", "Au 1.509 2.547 0.000", "Au 2.960 0.033 0.000", "Au -1.451 -2.580 0.000", "Au 1.451 -2.580 0.000", "Au -2.960 0.033 0.000", "Au -1.509 2.547 0.000", "Au 1.484 0.857 -2.445", "Au 1.484 0.857 2.445", "Au 0.000 -1.714 -2.445", "Au 0.000 -1.714 2.445", "Au -1.484 0.857 -2.445", "Au -1.484 0.857 2.445", "Au -2.877 -1.661 -2.380", "Au -2.877 -1.661 2.380", "Au 2.877 -1.661 -2.380", "Au 2.877 -1.661 2.380", "Au 0.000 3.322 -2.380", "Au 0.000 3.322 2.380", "Au -4.346 -2.509 0.000", "Au 0.000 5.018 0.000", "Au 4.346 -2.509 0.000", "Au 1.448 -4.244 -2.410", "Au 1.448 -4.244 2.410", "Au -2.951 3.376 -2.410", "Au -2.951 3.376 2.410", "Au -1.458 -0.842 -4.808", "Au -1.458 -0.842 4.808", "Au 1.458 -0.842 -4.808", "Au 1.458 -0.842 4.808"], "at_the_reference": ["Ca 0.000 0.000 0.000", "Au 1.476 2.557 0.000", "Au 2.952 0.000 0.000", "Au -1.476 -2.557 0.000", "Au 1.476 -2.557 0.000", "Au -2.952 0.000 0.000", "Au -1.476 2.557 0.000", "Au 1.483 0.856 -2.432", "Au -1.484 -0.857 2.431", "Au 1.484 -0.857 2.431", "Au 0.000 -1.713 -2.432", "Au 0.000 1.713 2.431", "Au -1.483 0.856 -2.432", "Au 2.895 1.671 2.382", "Au -2.895 -1.671 -2.382", "Au 0.000 -3.342 2.382", "Au 2.895 -1.671 -2.382", "Au -2.895 1.671 2.382", "Au 0.000 3.342 -2.382", "Au 4.377 2.527 0.000", "Au 0.000 -5.054 0.000", "Au -4.377 2.527 0.000", "Au 2.938 -3.374 2.399", "Au 1.453 -4.231 -2.399", "Au -1.453 4.231 2.399", "Au -2.937 3.374 -2.399", "Au 1.459 0.842 4.793", "Au 0.000 -1.685 4.793", "Au -1.459 0.842 4.793", "Au -1.459 -0.842 -4.794"]}, "run_times": ["r²SCAN relaxation of the perfect crystal, in VASP (1 atoms): 424 s on 16 vCPUs (AMD EPYC).", "r²SCAN relaxation of a fault, with single points of it and of the perfect crystal, in VASP (14 atoms): 2,223 s on 32 vCPUs (AMD EPYC).", "a search of a guest's sites and forms on the learned potential PET-MAD (168 atoms): 39 s on 16 vCPUs (AMD EPYC).", "r²SCAN runs of the wide cell without a guest, in VASP, 2 runs (168 atoms): 5,239 to 20,557 s each on 32 vCPUs (AMD EPYC).", "r²SCAN relaxation and single point of a guest at one site, in VASP, 4 runs (168 atoms): 12,443 to 21,236 s each on 32 vCPUs (AMD EPYC).", "PBEsol search for the perfect crystal's volume, in VASP (1 atoms): 59 s on 16 vCPUs (Intel Xeon).", "PBEsol single points on r²SCAN's structures, in VASP, 3 runs (168 atoms): 7,328 to 10,412 s each on 32 vCPUs (AMD EPYC).", "RPBE search for the perfect crystal's volume, in VASP (1 atoms): 77 s on 16 vCPUs (Intel Xeon).", "RPBE single points on r²SCAN's structures, in VASP, 3 runs (168 atoms): 7,606 to 10,824 s each on 32 vCPUs (AMD EPYC)."]}